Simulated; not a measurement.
{"material": "amorphous SiO₂/largely crystalline HfO₂ with an oxide layer of 50% Al and 50% Ti, at 3.6×10¹⁴ cations/cm²", "family": "thinner and thicker dipole layers between amorphous silica and largely crystalline hafnia", "design": {"dopant": "Al", "codopant": "Ti", "share": 50, "cations": 4}, "added_cations_1e14_per_cm2": {"Al": 1.81, "Ti": 1.81}, "method": "Learned potentials made this structure. NEP89 quenched the two films, and PET-MAD relaxed them, and then, with every mass set to 25 u, melted the middle of the stack at 5000 K, held it at 3200 K for 4.5 ps, cooled it to 1400 K in 9 ps and then to 100 K, and relaxed it. r²SCAN at 500 eV (PAW, Γ point, dipole correction) then relaxed it for up to 12 steps, towards 0.12 eV/Å. Atoms tagged 0 stayed where the potentials put them, and those tagged 2 moved as one body. The undoped stacks' and crystalline oxides' values were calculated beforehand in the DFT code, with the same PAW files. A threshold shift is the vacuum step of a blank, which is the same stack with a layer of HfO₂, less this stack's. The blank's layer has as many cations as this one. What HSE06 adds to the blank is taken from a blank with eight. No cell was tested for whether bonds still join the silica to the hafnia.", "check_against_measurements": "At this dose the method failed its check. With La, Al and Y, mean shifts from the blank were 0.165 V off, where predicting no shift gives 0.166, though the three came out in the measured order. From the stack with no layer, which wasn't the check's zero, they were 0.05 V off. The measured values were interpolated or scaled from other doses, and the other elements and quantities are unchecked at this one. Measured with Al alone, in other stacks: +40 mV for each 10¹⁴/cm² (Suarez-Segovia et al., IEEE Electron Device Letters), and +0.12 V for 0.56 nm of its oxide (Zheng et al., IEEE Transactions on Electron Devices, 2022). Measured with Ti alone, in other stacks: about +0.25 V for 1 nm of its oxide (Maeng et al., Applied Physics Letters 96, 082905, 2010).", "limits": "There is no silicon channel, gate metal or fixed charge, and the layer was put at the interface by hand. The potentials have no explicit long-range electrostatics. PET-MAD's energies favour large dipoles more than r²SCAN's do, so it probably exaggerates differences between layers. The slab's free faces can set its gap. The melt's height is fixed by an assumed volume for each oxide, which the added thickness mostly repeats.", "note": "This is one small glass. Its step scatters from glass to glass by 0.6 to 1.2 V, depending on the layer, so only the mean of many is a prediction. A state's shares are as the DFT code divides it among the atoms, and another division would give other shares.", "zero_of_the_shifts": "The blank only adds HfO₂ to HfO₂, which should shift nothing, yet its vacuum step lies 0.21 ± 0.05 V from that of the stack with no layer, for an unknown cause. So the zero of these shifts is unsure by about that much, and those from the blank were mostly more negative than the measured ones.", "threshold_shift_of_all_cells_V": {"mean": 0.027, "standard_error": 0.071, "cells": 127, "mean_from_the_stack_with_no_layer": 0.244}, "r2SCAN": {"vacuum_step_hafnia_less_silica_eV": -1.269, "slab_gap_eV": 2.499, "highest_filled_state_shares": {"O": 0.95, "Si": 0.0, "Hf": 0.05, "Ti": 0.0, "Al": 0.0}, "lowest_empty_state_shares": {"O": 0.2, "Si": 0.0, "Hf": 0.04, "Ti": 0.76, "Al": 0.0}, "threshold_shift_V": 0.27, "largest_force_left_eV_per_angstrom": 0.088, "dopants": {"Al": {"effective_coordination_number": 4.81, "oxygen_bond_angstrom": 1.815, "share_of_its_oxygens_on_Si": 0.7, "share_of_its_oxygens_on_Hf": 0.6}, "Ti": {"effective_coordination_number": 4.11, "oxygen_bond_angstrom": 1.855, "share_of_its_oxygens_on_Si": 0.38, "share_of_its_oxygens_on_Hf": 0.75}}, "Si_O_Si_bridges": 42, "oxygens_on_one_Si": 12, "O_O_bonds": 0}, "structure_from_the_learned_potentials": {"cell_angstrom": [10.5, 10.5, 28.0], "elements": "O O Si O O O O Si Si O O Si O O O Si O O Si Si Si O O Si O O O Si O O Si Si O O O O O Si Si O O O Si Si O O Si O O Si O O O O O O O O O Si O Si Si O O O O Si Si O O Si O Hf O Hf O Hf Hf O O Hf Hf O O O O Hf O O O O O O O Hf O Hf O Hf O Hf O O Hf O O Hf O O O Hf O Hf O O O O O Hf O O O Hf O O O O Hf Hf O Hf Hf Hf O O O Hf O O O O O Hf Ti Al O O O Ti Al O O O O", "tags": "01110100010100111001001000001100110001001010111011101010000110101111011111221112112122221122211211111212211122222222111112111212122112122221122211111111111", "positions_angstrom": [[2.293, 9.936, 7.409], [8.031, 0.205, 9.94], [3.823, 6.813, 11.409], [2.775, 5.715, 10.836], [10.026, 10.475, 7.614], [9.491, 6.726, 12.59], [7.614, 9.796, 6.305], [3.198, 8.731, 6.814], [0.568, 2.601, 8.882], [1.435, 10.39, 14.284], [9.346, 1.275, 5.517], [2.588, 0.339, 13.209], [1.461, 1.271, 8.89], [9.196, 4.045, 5.648], [5.309, 3.098, 12.84], [6.696, 6.532, 9.942], [8.272, 9.51, 12.269], [6.15, 9.936, 8.461], [1.002, 10.329, 8.308], [6.865, 2.76, 12.965], [3.392, 6.002, 7.69], [3.493, 7.612, 7.967], [9.95, 4.155, 11.73], [0.441, 7.893, 6.014], [5.853, 1.203, 6.499], [0.282, 7.858, 7.656], [1.754, 5.787, 7.757], [6.083, 5.442, 6.956], [7.306, 8.05, 10.19], [2.808, 1.948, 13.335], [0.398, 6.431, 8.466], [9.341, 2.633, 6.438], [7.859, 5.596, 10.479], [3.491, 3.311, 11.105], [2.081, 8.043, 5.742], [0.166, 2.857, 7.34], [4.703, 9.292, 6.333], [2.917, 4.355, 9.976], [6.062, 10.117, 6.844], [10.09, 9.16, 5.433], [7.556, 3.245, 14.341], [6.029, 2.026, 8.96], [0.151, 7.525, 13.274], [9.2, 10.286, 6.209], [1.044, 9.388, 9.677], [1.509, 3.76, 9.492], [8.565, 0.448, 12.94], [9.614, 5.577, 7.87], [9.521, 1.468, 12.158], [3.706, 3.197, 12.697], [9.705, 2.491, 9.756], [6.267, 6.156, 8.399], [3.104, 4.223, 13.811], [4.55, 5.86, 6.489], [2.332, 0.022, 11.678], [10.116, 6.56, 5.502], [7.469, 5.895, 6.183], [5.995, 3.833, 6.96], [8.076, 2.392, 7.417], [6.454, 0.575, 9.562], [3.212, 8.232, 10.925], [9.087, 5.544, 6.294], [9.234, 2.828, 11.263], [3.85, 4.76, 8.66], [0.936, 8.449, 12.215], [10.181, 8.353, 14.608], [5.307, 6.538, 10.831], [1.843, 9.092, 11.039], [6.465, 2.39, 7.442], [7.6, 2.974, 11.552], [0.18, 6.459, 10.03], [7.419, 9.474, 10.876], [6.563, 4.709, 18.896], [8.365, 9.183, 18.412], [4.792, 0.659, 20.558], [8.284, 1.921, 22.137], [3.184, 4.794, 18.892], [1.418, 4.812, 18.039], [9.022, 2.339, 15.657], [6.53, 3.072, 22.566], [1.248, 6.518, 14.06], [4.792, 0.399, 18.462], [10.03, 4.506, 21.034], [6.504, 9.877, 18.859], [4.792, 5.909, 20.552], [10.037, 0.63, 22.511], [1.281, 0.664, 20.553], [4.786, 7.168, 22.134], [8.03, 3.388, 17.066], [4.701, 9.814, 16.571], [10.04, 8.322, 22.564], [8.288, 8.637, 20.75], [4.789, 8.636, 20.745], [8.832, 9.112, 16.527], [1.04, 6.643, 17.441], [4.785, 1.921, 22.137], [2.565, 0.956, 16.493], [4.935, 5.613, 18.326], [4.781, 2.009, 15.248], [6.032, 3.002, 16.477], [7.098, 1.143, 16.073], [1.282, 1.922, 22.135], [3.527, 7.575, 15.613], [1.281, 3.388, 20.744], [1.284, 7.172, 22.13], [0.299, 2.967, 15.011], [3.804, 6.667, 13.05], [5.802, 0.308, 14.846], [6.541, 0.631, 22.508], [4.784, 3.383, 20.742], [3.034, 5.879, 22.496], [10.037, 9.758, 21.037], [8.28, 5.914, 20.553], [3.033, 4.502, 21.031], [8.282, 3.387, 20.746], [1.276, 5.912, 20.55], [6.32, 8.781, 14.892], [9.07, 5.641, 16.3], [0.983, 9.341, 16.686], [9.999, 7.31, 16.488], [1.409, 2.749, 17.639], [3.034, 8.319, 22.562], [10.07, 4.495, 18.885], [2.14, 2.838, 15.55], [8.8, 7.258, 18.257], [6.535, 5.879, 22.51], [5.712, 7.344, 17.685], [6.534, 8.321, 22.567], [2.688, 9.615, 15.737], [6.54, 9.754, 21.039], [8.292, 0.664, 20.555], [1.139, 0.705, 18.116], [8.418, 5.191, 18.145], [6.533, 4.506, 21.036], [5.118, 2.23, 18.029], [10.032, 3.073, 22.564], [3.034, 0.63, 22.504], [8.286, 7.169, 22.138], [3.033, 3.07, 22.562], [10.102, 0.962, 16.702], [10.083, 9.978, 18.933], [1.287, 8.638, 20.74], [10.031, 5.88, 22.506], [3.038, 9.754, 21.037], [5.268, 8.056, 16.095], [9.482, 5.748, 11.144], [3.872, 10.144, 13.975], [9.127, 0.456, 14.436], [2.936, 10.228, 18.818], [2.87, 6.0, 14.491], [10.124, 9.991, 15.555], [2.342, 4.744, 16.134], [5.941, 10.311, 10.95], [6.979, 1.055, 13.19], [5.198, 4.829, 16.528]]}, "structure_after_r2SCAN": {"cell_angstrom": [10.5, 10.5, 28.0], "elements": "O O Si O O O O Si Si O O Si O O O Si O O Si Si Si O O Si O O O Si O O Si Si O O O O O Si Si O O O Si Si O O Si O O Si O O O O O O O O O Si O Si Si O O O O Si Si O O Si O Hf O Hf O Hf Hf O O Hf Hf O O O O Hf O O O O O O O Hf O Hf O Hf O Hf O O Hf O O Hf O O O Hf O Hf O O O O O Hf O O O Hf O O O O Hf Hf O Hf Hf Hf O O O Hf O O O O O Hf Ti Al O O O Ti Al O O O O", "tags": "01110100010100111001001000001100110001001010111011101010000110101111011111221112112122221122211211111212211122222222111112111212122112122221122211111111111", "positions_angstrom": [[2.293, 9.936, 7.409], [8.065, 0.222, 9.878], [3.886, 6.858, 11.352], [2.811, 5.756, 10.823], [10.026, 10.475, 7.614], [9.636, 6.776, 12.612], [7.614, 9.796, 6.305], [3.198, 8.731, 6.814], [0.568, 2.601, 8.882], [1.607, 10.475, 14.251], [9.346, 1.275, 5.517], [2.743, 0.426, 13.163], [1.461, 1.271, 8.89], [9.196, 4.045, 5.648], [5.435, 3.181, 12.754], [6.748, 6.56, 9.93], [8.394, 9.595, 12.237], [6.15, 9.936, 8.461], [1.002, 10.329, 8.308], [6.989, 2.863, 12.925], [3.392, 6.002, 7.69], [3.493, 7.612, 7.967], [10.043, 4.222, 11.702], [0.441, 7.893, 6.014], [5.853, 1.203, 6.499], [0.282, 7.858, 7.656], [1.754, 5.787, 7.757], [6.083, 5.442, 6.956], [7.34, 8.089, 10.196], [2.953, 2.039, 13.297], [0.398, 6.431, 8.466], [9.341, 2.633, 6.438], [7.927, 5.654, 10.484], [3.564, 3.352, 11.062], [2.081, 8.043, 5.742], [0.166, 2.857, 7.34], [4.703, 9.292, 6.333], [2.92, 4.382, 9.972], [6.062, 10.117, 6.844], [10.09, 9.16, 5.433], [7.684, 3.371, 14.293], [6.029, 2.026, 8.96], [0.308, 7.593, 13.257], [9.2, 10.286, 6.209], [1.09, 9.408, 9.681], [1.52, 3.755, 9.506], [8.704, 0.536, 12.898], [9.614, 5.577, 7.87], [9.631, 1.544, 12.075], [3.836, 3.284, 12.64], [9.691, 2.556, 9.708], [6.267, 6.156, 8.399], [3.268, 4.338, 13.737], [4.55, 5.86, 6.489], [2.469, 0.074, 11.64], [10.116, 6.56, 5.502], [7.469, 5.895, 6.183], [5.995, 3.833, 6.96], [8.076, 2.392, 7.417], [6.476, 0.577, 9.552], [3.326, 8.282, 10.82], [9.087, 5.544, 6.294], [9.309, 2.913, 11.224], [3.85, 4.76, 8.66], [1.11, 8.472, 12.182], [10.353, 8.509, 14.524], [5.363, 6.527, 10.809], [1.968, 9.145, 10.997], [6.465, 2.39, 7.442], [7.695, 3.071, 11.506], [0.213, 6.497, 10.025], [7.498, 9.517, 10.873], [6.916, 4.97, 18.808], [8.704, 9.389, 18.342], [5.166, 0.966, 20.461], [8.658, 2.228, 22.04], [3.545, 5.065, 18.799], [1.774, 5.014, 17.956], [9.318, 2.498, 15.564], [6.904, 3.379, 22.469], [1.405, 6.639, 14.117], [5.158, 0.64, 18.366], [10.404, 4.813, 20.938], [6.862, 10.14, 18.77], [5.165, 6.216, 20.456], [10.411, 0.937, 22.414], [1.655, 0.971, 20.457], [5.16, 7.475, 22.037], [8.345, 3.57, 16.961], [4.963, 9.965, 16.5], [10.414, 8.628, 22.467], [8.661, 8.944, 20.654], [5.163, 8.942, 20.649], [9.144, 9.345, 16.47], [1.396, 6.807, 17.281], [5.159, 2.228, 22.04], [2.824, 1.092, 16.378], [5.297, 5.868, 18.235], [4.992, 2.223, 15.188], [6.333, 3.229, 16.347], [7.31, 1.308, 16.024], [1.656, 2.228, 22.039], [3.803, 7.715, 15.55], [1.655, 3.695, 20.648], [1.657, 7.479, 22.034], [0.581, 3.164, 14.942], [3.894, 6.786, 12.989], [5.988, 0.486, 14.842], [6.915, 0.938, 22.412], [5.158, 3.69, 20.645], [3.408, 6.186, 22.399], [10.411, 10.065, 20.941], [8.654, 6.221, 20.457], [3.407, 4.809, 20.935], [8.656, 3.694, 20.65], [1.65, 6.219, 20.454], [6.573, 8.98, 14.781], [9.361, 5.853, 16.192], [1.248, 9.469, 16.612], [10.31, 7.518, 16.419], [1.75, 2.944, 17.567], [3.408, 8.626, 22.465], [10.423, 4.743, 18.79], [2.431, 2.976, 15.476], [9.169, 7.461, 18.178], [6.909, 6.186, 22.413], [6.077, 7.605, 17.601], [6.908, 8.628, 22.471], [2.952, 9.721, 15.69], [6.914, 10.061, 20.943], [8.666, 0.97, 20.459], [1.468, 0.916, 18.035], [8.764, 5.388, 18.028], [6.907, 4.813, 20.94], [5.431, 2.475, 17.921], [10.406, 3.38, 22.467], [3.408, 0.936, 22.408], [8.66, 7.476, 22.041], [3.407, 3.377, 22.465], [10.432, 1.163, 16.574], [10.42, 10.228, 18.84], [1.66, 8.945, 20.643], [10.405, 6.187, 22.409], [3.411, 10.061, 20.94], [5.568, 8.201, 15.983], [9.543, 5.816, 11.161], [4.053, 10.282, 13.922], [9.334, 0.605, 14.365], [3.292, 10.49, 18.728], [3.057, 6.122, 14.484], [10.429, 10.174, 15.436], [2.698, 4.891, 16.062], [6.015, 10.343, 10.966], [7.138, 1.168, 13.147], [5.564, 5.093, 16.436]]}, "run_times": ["melt and quench of 2 cells with the learned potential PET-MAD, 64 runs (155 atoms): 1,878 to 4,129 s each on 4 vCPUs (AMD EPYC, Intel Xeon).", "r²SCAN relaxation, 128 runs (155 atoms): 105 to 705 s each on 16 vCPUs (AMD EPYC, Intel Xeon).", "HSE06 single point, 4 runs (155 atoms): 358 to 824 s each on 16 vCPUs (AMD EPYC, Intel Xeon)."]}